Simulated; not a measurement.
{"material": "amorphous Si₈₈Mg₁₂ oxynitride with 6% N", "family": "silicate glasses and oxynitrides", "design": {"base": "Si", "second": "Mg", "second_percent": 12, "third": null, "third_percent": 0, "fourth": null, "fourth_percent": 0, "nitrogen": 6}, "nominal_atomic_percent": {"Mg": 4.25, "N": 3.88, "O": 60.73, "Si": 31.15}, "method": "One cell of this glass, which learned potentials quenched from the melt and DFT then relaxed. One cell's values scatter about the glass's. Springs kept the hot anions from pairing. So fast a quench leaves more disorder than a real glass has, and the composition may really crystallise or unmix. VASP then calculated the cells in r²SCAN+rVV10 at one k-point, without spin. A cell counts as relaxed if no force is over 0.15 eV/Å. A learned potential proposes how the ions follow a strain or a field, and directions in which it slides are pinned. That can leave one cell's modulus a fifth too high. The moduli are Voigt's averages, an upper bound. Neighbours are counted within 1.32 times the cation's usual distance to its three nearest anions, and their means are over the cations. The mean bond length averages each kind of bond's median. The formation energy is from the elements' crystals and molecules, whose runs had their own cutoff and k-meshes, with no correction. The electrons' responses are plain r²SCAN's. The spectrum is of independent electrons on a finer mesh, with the empty bands raised by HSE06's shift. Tauc's line is fitted where α is 30,000 to 200,000 per cm, and no gap is given where it ends well below the cells' lowest transitions. The index is at 633 nm, from ε∞ in a finite field, with that spectrum's dispersion.", "check_against_measurements": {"summary": "Against measurements on dense films and bulk glasses of oxides and oxynitrides, this method's mean error, and its root-mean-square error in a change, were: density 1% low and 5% (45 cases); Young's modulus 18% low and 21% (29 cases); index 1% high and 3% (34 cases); dielectric constant κ 3% low and 37% (76 cases); Tauc gap 13% low and 23% (31 cases, and 1 with no value). Over amorphous materials of all sorts, they were 1% high and 2% for 50 bond lengths, and 1% high and 13% for 53 coordination numbers. No formation energy or thermal conductivity was compared.", "properties": {"density": {"bar": "met", "least_change_taken_as_resolved": "12%"}, "Young's modulus": {"bar": "missed, with an error in a change of 21% (23% among films), against a bar of 11% and 64% for predicting no change", "least_change_taken_as_resolved": "26%"}, "refractive index": {"bar": "missed, with an error in a change of 4.1% among films, against a bar of 3.5% and 19% for predicting no change", "least_change_taken_as_resolved": "7%"}, "dielectric constant κ": {"bar": "missed, with an error in a change of 37% (45% among films), against a bar of 15% and 90% for predicting no change", "least_change_taken_as_resolved": "57%"}, "Tauc gap": {"bar": "missed, with an error in a change of 23%, against a bar of 9% and 39% for predicting no change", "least_change_taken_as_resolved": "26%"}, "mean bond length": {"bar": "missed, with an error in a change of 2.7% among films, against a bar of 2% and 22% for predicting no change", "least_change_taken_as_resolved": "4%"}, "mean coordination number": {"bar": "missed, with an error in a change of 13% (15% among films), against a bar of 10% and 69% for predicting no change", "least_change_taken_as_resolved": "17%"}}}, "atoms_in_the_cell": {"Mg": 4, "N": 4, "O": 62, "Si": 32}, "density_g_per_cm3": 2.6, "youngs_modulus_gpa": 97.951, "mean_coordination": 4.083, "mean_bond_length_angstrom": 1.692, "formation_energy_ev_per_atom": -2.828, "bulk_modulus_gpa": 66.603, "shear_modulus_gpa": 39.028, "failures": [], "structure_from_the_learned_potential": {"cubic_cell_side_angstrom": 10.942, "positions_angstrom": {"Mg": [[9.488, 5.479, 1.851], [9.638, 1.441, 7.958], [9.264, 3.257, 10.784], [0.237, 9.807, 7.514]], "N": [[6.479, 6.797, 5.196], [4.772, 2.107, 0.733], [2.352, 2.79, 0.826], [0.376, 0.102, 9.167]], "O": [[10.657, 3.85, 1.344], [3.652, 5.845, 10.015], [6.691, 1.868, 2.673], [5.803, 7.774, 2.848], [4.42, 3.629, 9.483], [7.278, 4.693, 6.565], [6.307, 1.167, 9.234], [1.515, 9.214, 2.222], [4.106, 9.35, 1.756], [6.837, 0.263, 0.659], [3.133, 0.658, 2.376], [8.131, 7.54, 10.905], [3.265, 7.672, 7.64], [0.885, 6.665, 3.225], [3.981, 8.361, 10.171], [6.799, 10.927, 7.019], [10.608, 7.457, 1.148], [1.27, 4.346, 4.674], [0.351, 5.487, 8.969], [9.89, 4.471, 6.987], [10.78, 1.404, 0.561], [0.61, 7.723, 7.467], [1.834, 9.219, 6.028], [2.632, 10.001, 8.551], [5.29, 1.48, 4.72], [10.132, 7.976, 9.468], [10.218, 10.932, 4.115], [7.353, 8.329, 7.218], [1.634, 7.551, 9.836], [7.995, 2.261, 7.485], [10.374, 2.99, 9.095], [7.365, 9.737, 9.377], [6.042, 10.309, 3.387], [3.269, 5.607, 3.477], [3.683, 0.149, 6.209], [1.84, 0.106, 4.375], [9.802, 9.809, 0.338], [2.258, 10.527, 0.15], [0.455, 1.997, 5.481], [2.098, 6.58, 5.574], [0.757, 1.944, 2.883], [7.865, 0.681, 4.725], [5.8, 5.171, 2.964], [8.996, 6.703, 6.154], [4.888, 4.571, 5.288], [2.438, 7.028, 1.177], [3.863, 9.187, 4.323], [8.363, 5.972, 8.604], [3.036, 2.605, 5.7], [5.129, 9.353, 8.061], [1.342, 3.684, 7.315], [8.786, 5.137, 0.072], [8.878, 0.801, 9.844], [3.956, 3.153, 3.15], [7.492, 2.775, 0.326], [2.905, 1.521, 9.442], [6.255, 5.665, 10.087], [8.448, 9.027, 4.961], [9.694, 10.732, 6.656], [8.161, 6.335, 2.974], [5.142, 5.584, 7.694], [5.228, 2.163, 7.166]], "Si": [[4.934, 5.162, 9.273], [2.027, 0.162, 9.59], [7.819, 7.758, 5.78], [6.658, 6.501, 3.44], [1.134, 7.652, 1.934], [2.991, 7.153, 10.613], [9.01, 10.569, 5.174], [3.772, 8.862, 8.647], [0.7, 2.583, 1.373], [1.857, 5.774, 4.2], [4.304, 1.642, 5.967], [2.743, 10.198, 1.644], [0.524, 1.005, 4.166], [7.324, 0.253, 10.085], [0.404, 7.069, 8.964], [6.465, 1.856, 1.061], [7.837, 6.064, 10.149], [4.505, 4.572, 3.697], [3.635, 2.582, 10.46], [10.283, 0.235, 10.498], [2.03, 7.726, 6.635], [8.608, 5.425, 7.096], [5.892, 5.457, 6.216], [6.499, 0.833, 3.885], [9.593, 8.231, 0.044], [1.539, 3.181, 5.792], [0.017, 4.12, 8.149], [2.888, 10.162, 5.171], [4.998, 9.131, 3.095], [6.69, 9.592, 7.91], [6.637, 1.513, 7.663], [3.555, 2.177, 1.925]]}}, "structure_relaxed_by_dft": {"cubic_cell_side_angstrom": 10.928, "positions_angstrom": {"Mg": [[9.496, 5.493, 1.838], [9.626, 1.439, 7.944], [9.278, 3.264, 10.785], [0.231, 9.784, 7.503]], "N": [[6.476, 6.788, 5.175], [4.772, 2.106, 0.723], [2.354, 2.777, 0.811], [0.376, 0.106, 9.151]], "O": [[10.659, 3.869, 1.349], [3.638, 5.831, 10.007], [6.652, 1.863, 2.672], [5.787, 7.754, 2.831], [4.413, 3.622, 9.459], [7.273, 4.688, 6.551], [6.289, 1.17, 9.227], [1.506, 9.211, 2.231], [4.094, 9.338, 1.745], [6.831, 0.264, 0.663], [3.133, 0.661, 2.379], [8.097, 7.542, 10.899], [3.252, 7.639, 7.644], [0.879, 6.663, 3.237], [3.986, 8.341, 10.166], [6.782, 10.922, 7.011], [10.582, 7.45, 1.155], [1.26, 4.334, 4.666], [0.364, 5.476, 8.989], [9.89, 4.472, 6.992], [10.747, 1.427, 0.556], [0.599, 7.704, 7.472], [1.832, 9.198, 6.029], [2.636, 9.974, 8.546], [5.272, 1.461, 4.718], [10.108, 7.969, 9.473], [10.204, 10.921, 4.092], [7.367, 8.327, 7.192], [1.624, 7.559, 9.848], [7.987, 2.273, 7.483], [10.371, 2.98, 9.094], [7.347, 9.722, 9.364], [6.039, 10.286, 3.375], [3.266, 5.599, 3.47], [3.671, 0.144, 6.221], [1.838, 0.099, 4.369], [9.784, 9.811, 0.349], [2.237, 10.517, 0.152], [0.448, 1.989, 5.483], [2.095, 6.557, 5.576], [0.767, 1.944, 2.876], [7.853, 0.681, 4.717], [5.803, 5.156, 2.947], [9.0, 6.693, 6.135], [4.885, 4.565, 5.276], [2.423, 7.015, 1.191], [3.859, 9.17, 4.317], [8.352, 5.982, 8.59], [3.029, 2.6, 5.683], [5.127, 9.31, 8.03], [1.352, 3.685, 7.313], [8.79, 5.14, 0.064], [8.863, 0.793, 9.816], [3.956, 3.148, 3.141], [7.511, 2.767, 0.334], [2.91, 1.51, 9.412], [6.243, 5.656, 10.075], [8.447, 9.014, 4.927], [9.681, 10.717, 6.64], [8.165, 6.344, 2.957], [5.136, 5.586, 7.679], [5.221, 2.175, 7.155]], "Si": [[4.922, 5.157, 9.254], [2.023, 0.156, 9.571], [7.82, 7.746, 5.751], [6.655, 6.49, 3.42], [1.121, 7.649, 1.945], [2.985, 7.141, 10.614], [9.001, 10.553, 5.155], [3.774, 8.833, 8.638], [0.706, 2.592, 1.368], [1.853, 5.761, 4.198], [4.292, 1.637, 5.967], [2.732, 10.191, 1.643], [0.527, 1.005, 4.159], [7.312, 0.253, 10.075], [0.397, 7.062, 8.975], [6.458, 1.861, 1.058], [7.823, 6.062, 10.137], [4.506, 4.565, 3.685], [3.633, 2.573, 10.436], [10.269, 0.244, 10.482], [2.019, 7.702, 6.637], [8.602, 5.424, 7.086], [5.887, 5.456, 6.201], [6.484, 0.825, 3.88], [9.561, 8.233, 0.059], [1.534, 3.176, 5.789], [0.029, 4.118, 8.154], [2.884, 10.143, 5.171], [4.989, 9.113, 3.081], [6.685, 9.576, 7.889], [6.626, 1.525, 7.658], [3.556, 2.174, 1.916]]}}, "run_times": ["melt and quench on the learned potential PET-MAD-S 1.6 (with VASP's single points, to correct its pressure), 6 runs (99 to 102 atoms): 6,789 to 7,470 s each on 4 vCPUs (AMD EPYC).", "r²SCAN+rVV10 relaxation in VASP, 6 runs (99 to 102 atoms): 205 to 809 s each on 16 vCPUs (AMD EPYC, Intel Xeon).", "r²SCAN response to a field in VASP, 4 runs (99 to 102 atoms): 1,165 to 1,761 s each on 16 vCPUs (AMD EPYC).", "r²SCAN response to a field in VASP (again, by damped steps, as the Born charges had missed their sum rule), 3 runs (99 to 101 atoms): 1,643 to 2,601 s each on 16 vCPUs (AMD EPYC).", "r²SCAN+rVV10 force constants in VASP, 4 runs (99 to 102 atoms): 596 to 728 s each on 16 vCPUs (AMD EPYC).", "r²SCAN+rVV10 elastic constants in VASP, 6 runs (99 to 102 atoms): 736 to 1,364 s each on 16 vCPUs (AMD EPYC, Intel Xeon).", "HSE06 levels in VASP, 4 runs (99 to 102 atoms): 162 to 194 s each on 16 vCPUs (AMD EPYC, Intel Xeon).", "r²SCAN optical spectrum in VASP, 4 runs (99 to 102 atoms): 315 to 796 s each on 16 vCPUs (AMD EPYC, Intel Xeon)."]}